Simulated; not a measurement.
{"formula": "C12H10Cl2N2S2", "space_group": "Cc", "property": "band gap under pressure", "method": {"name": "r²SCAN+rVV10, from cells of slightly less and more volume with the shape and atoms relaxed, at 0 K", "program": "dft", "known_error": "In our tests of r²SCAN on nine mostly stiff crystals without moments, the gap's dE/d ln V was on average 1.0 eV from the measured one and its dE/dP 7 meV per GPa, though a soft crystal's error per GPa can be many times that."}, "notes": ["Its molecules, chains or layers are only weakly bound to one another, so the modulus, and any slope per GPa, is rough.", "The remaining notes are on the crystal's structure and ground state.", "In a crystal of molecules, the gap in r²SCAN+rVV10 was typically 35 to 45% narrower than by G₀W₀ in our tests."], "caution": "Some of these results are doubtful; see the notes after them.", "values": {"gap_slope_with_pressure_meV_per_GPa": -29.5, "gap_slope_with_log_volume_eV": 0.37, "least_direct_gap_slope_with_log_volume_eV": 0.19, "hydrostatic_bulk_modulus_GPa": 12.5}, "structure": {"cell": {"a": 6.635, "b": 14.698, "c": 13.085, "beta": 96.59}, "sites": [["C", "4a", 0, -0.0073, 0], ["C", "4a", 0.028, 0.3615, 0.299], ["C", "4a", 0.0746, 0.4538, 0.2871], ["C", "4a", 0.1029, 0.1503, 0.0112], ["C", "4a", 0.1636, 0.2951, 0.276], ["C", "4a", 0.2018, 0.0325, 0.534], ["C", "4a", 0.2569, 0.4768, 0.2483], ["C", "4a", 0.306, 0.1267, 0.0424], ["C", "4a", 0.3504, 0.317, 0.242], ["C", "4a", 0.3492, 0.0335, 0.0537], ["C", "4a", 0.3914, 0.4095, 0.2282], ["C", "4a", 0.4534, 0.4141, 0.49], ["H", "4a", 0.2408, 0.1039, 0.543], ["H", "4a", 0.2115, 0.4473, 0.9499], ["H", "4a", 0.2934, 0.4521, 0.737], ["H", "4a", 0.3139, -0.0017, 0.8374], ["H", "4a", 0.2992, 0.3927, 0.4661], ["H", "4a", 0.3834, 0.3627, 0.9903], ["H", "4a", 0.3856, 0.158, 0.8257], ["H", "4a", 0.4573, 0.0834, 0.2879], ["H", "4a", 0.5043, 0.0132, 0.0786], ["H", "4a", 0.5339, 0.4278, 0.2005], ["N", "4a", 0.3539, 0.4295, 0.9779], ["N", "4a", 0.4513, 0.0202, 0.3187], ["S", "4a", 0.0352, 0.2644, 0.7215], ["S", "4a", 0.5015, 0.207, 0.0635], ["Cl", "4a", 0.0307, 0.2637, 0.998], ["Cl", "4a", 0.0937, 0.1828, 0.2921]], "relaxed_in": "r²SCAN+rVV10", "starting_structure": "a measured one from the Crystallography Open Database"}, "ground_state": {"method": "r²SCAN+rVV10", "program": "dft", "energy_above_hull_meV_per_atom": 269, "band_gap_eV": 2.67, "magnetic_order": "none"}, "notes_on_the_results": {"notes": ["With 2% less and more volume (steps of 0.02 in ln V), and the shape and atoms relaxed, the pressure changes by +0.27 and −0.23 GPa, which is a bulk modulus of 12.5 GPa. Each 1% of volume changes a by 0.40%, b by 0.10% and c by 0.49%, and the angles too.", "The r²SCAN+rVV10 gap changes by −8 meV when squeezed and by +7 meV when stretched, so dE/d ln V is 0.37 eV and dE/dP is −29.5 meV per GPa.", "The least direct gap changes by −4 meV when squeezed and by +4 meV when stretched, so its dE/d ln V is 0.19 eV and its dE/dP is −15.0 meV per GPa.", "A slope of under 1 eV in the volume is within the method's error, so even its sign is unsure.", "The remaining notes are on the crystal's structure and ground state.", "Its volume ends 5% smaller than in the measured structure from which it began. The calculation leaves out thermal and zero-point expansion."]}, "run_times": {"this_property": ["r²SCAN+rVV10 relaxation in a fixed cell, 7 runs (56 atoms, 75 k-points): from 45 s (1 step) to 2.6 min (7 steps) on 16 vCPUs (Intel Xeon), summing to 12 min.", "r²SCAN+rVV10 single point with band energies, 3 runs (56 atoms, 16 k-points): from 33 s (bands at 44 k-points) to 59 s (bands at 45 k-points) on 16 vCPUs (Intel Xeon), summing to 2.1 min.", "Together these used 3.7 vCPU-hours."]}}